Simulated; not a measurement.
{"film": "borosilicate glass with four B to 15 Si", "guest": "Pt", "charge": "0", "method": "Plane-wave PAW DFT in our DFT code, at Γ, in fixed periodic cells with one added atom of the guest. Many starts were proposed by a learned potential, and r²SCAN found every structure here, with a cutoff of 330 eV, coarse grids and a held total spin. Energies are single points at those structures, with a free spin and the program's search for lower electronic states, in r²SCAN, r²SCAN+rVV10 and PBEsol at 570 eV, and in HSE06 and DD-PBE0 at 510 eV. (The cutoffs are smooth, and the program's warnings quote their upper ends, 10% higher.) Another method may prefer another site, spin or path than r²SCAN's. DD-PBE0 is PBE0 with 1/ε∞ of exact exchange, here 0.47. A full shell with a wide gap was tested for a magnetic state only in r²SCAN. There is no spin–orbit coupling, and no thermal or zero-point term. A cell's highest filled and lowest empty Kohn–Sham levels are given where they lie at the guest, shifted for its images, which can put them outside the gap.", "cells": "The film is modelled by 5 periodic cells, with no surface, which were chosen from 12 for a low energy and a wide gap. Each was built from chosen groups, with no dangling bond, by Wooten, Winer and Weaire's bond switching on our own rough springs, at a chosen 2.12 g/cm³, so its chemistry is assumed, and a deposited film has more defects. The learned potential PET-MAD-S 1.6 then relaxed each, with or without a brief anneal, and kept whichever of 40 or more local disturbances lowered it, and r²SCAN+rVV10 relaxed it to zero stress. This record uses 2 of them.", "check_against_measurements": "This film and charge haven't been checked. In the method's main check, which it missed, singly charged ions' barriers in SiO₂ and As₂Se₃ were about a quarter too low. Six looser comparisons were from 56% too low to 31% too high, and four disputed or doubtful measurements were missed by factors of 2 to 9.", "known_errors": "Cells' barriers scatter by a median 21% of their mean. A missed chain leaves a barrier too high, and a missed site too low. Searched twice as hard from another seed, 11 barriers under 2.8 eV moved by a mean of 7% (37% at worst). Higher ones are usually too high: 11 moved by a mean of 12% (39% at worst), mostly downwards. The RPA, at r²SCAN's structures, differed from 113 full shells' barriers by a mean of 4%, and VASP's r²SCAN from 14 barriers by 1%. In cells four times as large, 9 barriers at charge +1 moved by a mean of 1.4%, and 3 other saddles weren't found again. Real films have rarer and deeper traps, and other defects, than a few small cells do.", "film_alone": {"atoms_in_a_cell": {"Si": 30, "B": 8, "O": 72}, "density_g_per_cm3": 2.11, "r²SCAN_permittivity_at_Γ_as_a_median_of_three_cells": {"static": 3.62, "optical": 2.11}, "gap_at_Γ_eV": {"r²SCAN": 6.36, "r²SCAN+rVV10": 6.22, "PBEsol": 5.68, "HSE06": 7.48, "DD-PBE0": 10.54}}, "definitions": "A cell's barrier is the highest top on the lowest chain of hops found that takes the guest from its lowest site to a site at least 10 Å away, and counts from the lowest site. The search, in r²SCAN, pulled the guest from the low sites in many directions, ran elastic bands between some of them, converged the saddles that mattered, and relaxed to both sides of each. The other methods were run only at the first site and r²SCAN's one or two highest tops, so they can miss their own highest. It's that atom's own barrier, with no field and no other defect. The charge is the whole cell's, and the barrier has no correction for its images. The film's strain energy is that of its atoms as they stand, with the guest taken away, over the untouched film. Its lasting change compares the last site with the first, each emptied and relaxed. Two of the film's atoms count as bonded up to 0.33 Å over their covalent radii's sum, unless both are Si, Ge, B or P and they share two or more N, O or C neighbours. A bond is listed as broken or made only if their distance also changes by over 0.5 Å, and a metal's contacts with metals, Si or Ge aren't listed.", "this_charge's_mean_energy_over_the_stablest_at_mid-gap_eV": {"r²SCAN": 0.0, "HSE06": 0.0}, "mean_barrier_eV": {"r²SCAN": 1.54, "r²SCAN+rVV10": 1.54, "PBEsol": 1.65, "HSE06": 1.48, "DD-PBE0": 1.45}, "methods_spread_percent_of_r²SCAN's": 13, "methods_agree_on_the_cells'_order": true, "rates": {"about": "log₁₀ of the rate a second of such a move, from each method's mean barrier, with an assumed prefactor of 10¹³ a second, no field, and the film and the charge unchanged. An error of 0.2 eV is 1.5 powers of ten at 400 °C.", "100 °C": {"r²SCAN": -7.8, "r²SCAN+rVV10": -7.8, "PBEsol": -9.3, "HSE06": -7.0, "DD-PBE0": -6.6, "r²SCAN's_slowest_and_fastest_cells": [-8.3, -7.3]}, "400 °C": {"r²SCAN": 1.5, "r²SCAN+rVV10": 1.5, "PBEsol": 0.6, "HSE06": 1.9, "DD-PBE0": 2.1, "r²SCAN's_slowest_and_fastest_cells": [1.2, 1.8]}}, "by_cell": {"cell 1": {"search": "362 pulls and 21 bands met 185 sites and 70 converged saddles, in 22,998 force calls, of which the last 4,797 gained little or nothing.", "barrier_eV": {"r²SCAN": 1.5, "r²SCAN+rVV10": 1.48, "PBEsol": 1.59, "HSE06": 1.5, "DD-PBE0": 1.46}, "r²SCAN": {"lowest_site": {"film's_bonds_changed": "none", "neighbours_Å": "O 2.03, O 2.11, B 2.22", "guest's_Bader_charge_e": 0.0, "cell's_moment_μB": 0, "highest_filled_level": {"over_the_film's_valence_edge_eV": 2.34, "share_on_the_guest": 0.88}, "lowest_empty_level": {"over_the_film's_valence_edge_eV": 6.01, "share_on_the_guest": 0.28}, "film's_strain_energy_eV": 0.96, "atoms_within_3.6_Å_of_the_guest_xyz": "O -0.23 -0.96 1.77; O 0.18 1.00 -1.85; B 1.22 -0.89 1.63; Si 0.10 -0.16 -3.05; O 1.90 0.01 2.42; O 1.82 -2.11 1.34; Si -1.14 -2.35 1.67; O -2.91 -0.69 -0.86; Si 0.03 2.66 -1.74; O 1.16 -1.33 -2.75; B -0.46 -3.21 -0.86; O -0.61 -3.33 0.50; O 1.09 3.19 -0.69; O -1.44 -0.65 -3.08; Si -2.38 -1.55 -2.11; O -2.67 -1.90 1.48"}, "highest_top": {"distance_from_the_lowest_site_Å": 8.6, "film's_bonds_changed_since_then": "none", "neighbours_Å": "O 2.08, B 2.24, O 2.33", "guest's_Bader_charge_e": 0.0, "cell's_moment_μB": 0, "highest_filled_level": {"over_the_film's_valence_edge_eV": 2.89, "share_on_the_guest": 0.8}, "lowest_empty_level": {"over_the_film's_valence_edge_eV": 5.43, "share_on_the_guest": 0.44}, "film's_strain_energy_eV": 1.37, "atoms_within_3.6_Å_of_the_guest_xyz": "O 0.80 1.87 0.43; B 0.81 -1.98 0.66; O -0.83 -1.36 -1.71; O -0.57 -2.32 0.78; O 1.39 -2.31 -0.58; Si 0.65 -1.98 -1.98; O -1.79 2.30 0.24; Si -0.44 2.85 0.93; Si 2.25 2.21 -0.29; O -2.64 0.54 -1.70; Si -2.43 -1.05 -1.80; O 1.58 -2.16 1.79; O 3.13 0.88 -0.16; B -1.28 -2.43 1.93; O 1.53 -0.99 -2.87; Si -2.51 2.07 -1.20"}, "hops": [{"top_eV": 1.27, "neighbours_at_the_top_Å": "O 2.15, B 2.21, O 2.40", "next_site_eV": 0.1, "neighbours_there_Å": "O 2.02, O 2.03, B 2.10", "guest_moves_Å": 3.1, "film's_largest_move_Å": 0.4, "lesser_sites_passed": 2}, {"top_eV": 1.49, "neighbours_at_the_top_Å": "O 2.09, O 2.45, O 2.58", "next_site_eV": 0.2, "neighbours_there_Å": "O 1.99, O 2.08, Si 2.34", "guest_moves_Å": 4.1, "film's_largest_move_Å": 0.4, "lesser_sites_passed": 4}, {"top_eV": 1.19, "neighbours_at_the_top_Å": "O 2.02, B 2.13", "next_site_eV": 0.11, "neighbours_there_Å": "O 2.04, O 2.08, B 2.13", "guest_moves_Å": 2.6, "film's_largest_move_Å": 0.4}, {"top_eV": 1.33, "neighbours_at_the_top_Å": "O 2.08, B 2.46", "next_site_eV": 0.53, "neighbours_there_Å": "O 2.06, O 2.15, B 2.23", "guest_moves_Å": 4.4, "film's_largest_move_Å": 0.6, "lesser_sites_passed": 5}, {"top_eV": 1.46, "neighbours_at_the_top_Å": "O 2.08, B 2.23, O 2.34", "next_site_eV": 0.54, "neighbours_there_Å": "O 2.04, O 2.08, B 2.18", "guest_moves_Å": 2.0, "film's_largest_move_Å": 0.6, "lesser_sites_passed": 3}, {"top_eV": 1.5, "neighbours_at_the_top_Å": "O 2.08, B 2.24, O 2.33", "next_site_eV": 1.03, "neighbours_there_Å": "O 2.02, O 2.05", "guest_moves_Å": 2.4, "film's_largest_move_Å": 0.8, "lesser_sites_passed": 1}], "film's_bonds_changed_at_the_end": "none", "lasting_change_in_the_film_eV": 0.0}}, "cell 2": {"search": "117 pulls and 14 bands met 99 sites and 14 converged saddles, in 6,854 force calls, of which the last 4,311 gained little or nothing.", "barrier_eV": {"r²SCAN": 1.58, "r²SCAN+rVV10": 1.6, "PBEsol": 1.71, "HSE06": 1.46, "DD-PBE0": 1.44}, "r²SCAN": {"lowest_site": {"film's_bonds_changed": "none", "neighbours_Å": "O 2.04, O 2.05, B 2.10", "guest's_Bader_charge_e": -0.01, "cell's_moment_μB": 0, "highest_filled_level": {"over_the_film's_valence_edge_eV": 2.52, "share_on_the_guest": 0.86}, "film's_strain_energy_eV": 1.12, "atoms_within_3.6_Å_of_the_guest_xyz": "O -0.50 -1.84 0.71; O 0.15 1.82 -0.93; B -1.37 -1.53 -0.43; O -2.70 -1.17 -0.19; O -1.14 -2.31 -1.55; B -0.60 -2.12 2.06; Si -1.37 2.28 -1.52; O -2.36 1.03 -1.76; O -0.11 -1.21 2.94; Si 1.61 2.49 -1.41; Si -3.30 0.25 -0.64; O 2.87 1.67 -0.89; O -1.54 2.37 2.03"}, "highest_top": {"distance_from_the_lowest_site_Å": 3.1, "film's_bonds_changed_since_then": "none", "neighbours_Å": "O 2.02", "guest's_Bader_charge_e": -0.03, "cell's_moment_μB": 0, "highest_filled_level": {"over_the_film's_valence_edge_eV": 3.3, "share_on_the_guest": 0.9}, "lowest_empty_level": {"over_the_film's_valence_edge_eV": 5.19, "share_on_the_guest": 0.56}, "film's_strain_energy_eV": 0.61, "atoms_within_3.6_Å_of_the_guest_xyz": "O -1.94 0.32 0.45; Si -2.43 0.00 -1.12; O 2.17 1.63 -0.51; O -1.72 0.71 -2.36; B -2.48 0.36 1.73; O 1.80 -1.86 -1.62; O -1.79 -0.26 2.69; O 0.84 1.44 -2.80; O -2.65 -1.60 -1.29; Si 2.29 1.62 -2.14"}, "hops": [{"top_eV": 1.05, "neighbours_at_the_top_Å": "O 2.01, Si 2.32, B 2.52, O 2.55, O 2.61", "next_site_eV": 0.22, "neighbours_there_Å": "O 2.01, O 2.06, B 2.29, Si 2.36", "guest_moves_Å": 1.2, "film's_largest_move_Å": 0.6}, {"top_eV": 1.33, "neighbours_at_the_top_Å": "O 2.02, B 2.23, O 2.54", "next_site_eV": 0.6, "neighbours_there_Å": "O 2.06, O 2.09", "guest_moves_Å": 1.9, "film's_largest_move_Å": 0.6}, {"top_eV": 1.58, "neighbours_at_the_top_Å": "O 2.02", "next_site_eV": 0.61, "neighbours_there_Å": "O 2.07, O 2.09", "guest_moves_Å": 2.0, "film's_largest_move_Å": 0.6}, {"top_eV": 1.12, "neighbours_at_the_top_Å": "O 2.02, B 2.16, O 2.48", "next_site_eV": 0.39, "neighbours_there_Å": "O 2.05, B 2.11, O 2.19", "guest_moves_Å": 1.3, "film's_largest_move_Å": 0.9}, {"top_eV": 1.07, "neighbours_at_the_top_Å": "B 2.12, O 2.14", "next_site_eV": 0.21, "neighbours_there_Å": "B 2.08, O 2.08, O 2.10", "guest_moves_Å": 1.4, "film's_largest_move_Å": 0.5}, {"top_eV": 1.41, "top_is": "the highest point of a pull or a band, as no saddle converged", "neighbours_at_the_top_Å": "O 2.15, O 2.28, Si 2.50", "next_site_eV": 0.73, "neighbours_there_Å": "O 2.04, O 2.10, Si 2.38", "guest_moves_Å": 4.5, "film's_largest_move_Å": 0.9, "lesser_sites_passed": 3}], "film's_bonds_changed_at_the_end": "none", "lasting_change_in_the_film_eV": 0.0}}}, "run_times": ["further relaxations at one charge, in r²SCAN at the searches' cutoff, in our DFT code, 2 runs (111 atoms): 143 to 148 s each on one H100.", "a stretch of the search for hops, in r²SCAN at the searches' cutoff, in our DFT code, 4 runs (111 atoms): 526 to 1,347 s each on one H100.", "bands that could complete a lower chain, in r²SCAN at the searches' cutoff, in our DFT code, 3 runs (111 atoms): 58 to 73 s each on one H100.", "single points in r²SCAN, with the search for lower states, in our DFT code, 6 runs (110 to 111 atoms): 198 to 762 s each on 8 vCPUs (AMD EPYC 9755).", "single points in r²SCAN, then r²SCAN+rVV10, then PBEsol, with the search for lower states, in our DFT code, 6 runs (111 atoms): 214 to 397 s each on 8 vCPUs (AMD EPYC 9755).", "single points in HSE06, then DD-PBE0, with the search for lower states, in our DFT code, 6 runs (111 atoms): 29 to 44 s each on one H100.", "relaxations of the film with the guest taken out, in r²SCAN at the searches' cutoff, in our DFT code, 2 runs (110 atoms): 346 to 682 s each on 4 vCPUs (AMD EPYC 9755)."]}